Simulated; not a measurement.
{"formula": "Pd12Cu6Bi", "space_group": "R-3", "property": "orbital make-up of the electronic states", "method": {"name": "r²SCAN, with Löwdin's projections of the states", "program": "our DFT code", "known_error": "In our tests on 61 crystals, our DFT code and VASP agreed within 0.05 eV on a centre and 1 point on a share nine times in ten, but another choice of orbitals often changes a share by 10 to 60% of itself, and typically moves a centre by 0.1 eV, or by 0.3 for an early metal's d and 0.7 for a metal's p."}, "notes": ["Our DFT code projects the states on free atoms' orbitals, made orthogonal by Löwdin's method, and our own script averages over energy, so counts and shares are approximate.", "A shell's centre is the mean energy of the middle 80% of its filled states, over all its element's atoms, and its marks are the means around their 10% and 90% points. Its count includes its share of the bonds, so a formally empty shell has one too.", "Energies are from the Fermi level, and states are counted down to −12 eV, or −17 for Bi 6s and Bi 6p. A shell may have gaps between its marks, so its centre is a mean and needn't be a level. Weight in a distant band can pull a mark far out, and the centre too.", "Densities of states are of both spins, and are converged to about 5%, except beside narrow peaks and in dips. Those at the Fermi level are averaged over about 0.1 eV, so beside a steep edge they take in its tail.", "The rest of the states lies in shells that aren't named, such as most elements' outer s, or in no orbital, as between the atoms. Most metals' empty p shells aren't projected on, so their neighbours' counts and shares take in part of that weight.", "These states are calculated without spin–orbit coupling, which would split Bi 6p."], "values": {"filled_shells": {"Pd 4d": {"electrons_per_atom": 9.4, "centre_eV": -2.57, "lower_mark_eV": -4.6, "upper_mark_eV": -0.6}, "Cu 3d": {"electrons_per_atom": 9.8, "centre_eV": -2.09, "lower_mark_eV": -3.7, "upper_mark_eV": -0.9}, "Bi 6s": {"electrons_per_atom": 1.6, "centre_eV": -11.76, "lower_mark_eV": -12.4, "upper_mark_eV": -3.7}, "Bi 6p": {"electrons_per_atom": 3.0, "centre_eV": -4.68, "lower_mark_eV": -6.2, "upper_mark_eV": -1.5}}, "states_at_the_fermi_level_per_eV_per_atom": 0.62, "mean_states_per_eV_per_atom_in_ranges_from_the_fermi_level": {"−1.5 to 0 eV": 1.8, "−0.3 to 0 eV": 0.88, "0 to 0.3 eV": 0.43, "0 to 1.5 eV": 0.31}, "shares_at_the_fermi_level_percent": {"Pd 4d": 70, "Cu 3d": 10, "Bi 6p": 3, "Bi 6s": 1, "the rest": 15}, "states_at_the_fermi_level_per_eV_per_atom_of_its_element": {"Pd 4d": 0.69, "Cu 3d": 0.2, "Bi 6s": 0.17, "Bi 6p": 0.41}}, "structure": {"cell": {"a": 11.88, "c": 6.725}, "sites": [["Pd", "18f", 0.011, 0.1427, 0.6595], ["Pd", "18f", 0.0629, 0.5591, 0.6724], ["Cu", "18f", 0.0332, 0.2798, 0.3282], ["Bi", "3a", 0, 0, 0]], "relaxed_in": "r²SCAN", "starting_structure": "a calculated one from the Alexandria database"}, "ground_state": {"method": "r²SCAN", "program": "our DFT code", "energy_above_hull_meV_per_atom": 42, "magnetic_order": "none"}, "notes_on_the_results": {"notes": ["Within 1.5 eV of the Fermi level the density of states, per eV and atom and averaged over about 0.1 eV, is highest (2.36) at the lower end of that range. Within 1.5 eV of the Fermi level it is lowest (0.25) at +0.80 eV."]}, "run_times": {"this_property": ["Our DFT code, r²SCAN single point with density of states (19 atoms, 7×7×7 k-mesh, 12×12×12 k-mesh for the density of states): 2.8 min on 16 vCPUs (Intel Xeon)."]}}